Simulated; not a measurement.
{"formula": "BaLa2In2S7", "space_group": "Pbam", "property": "relaxed structure and ground state", "method": {"name": "r²SCAN", "program": "dft", "in_general": "The crystal is relaxed with density functional theory in a plane-wave PAW code, using r²SCAN, a meta-GGA functional, with spin. DFT starts from a learned potential's guess (PET-MAD or PET-OMat) where that lies near the starting structure, and from the starting structure too where the guess goes far. A few collinear magnetic orders are tried wherever a moment survives, and the relaxation keeps the starting symmetry unless such an order lowers it. All this is at 0 K, for perfectly ordered crystals, without zero-point energy, spin–orbit coupling, a Hubbard U or long-range dispersion forces."}, "values": {"volume_Å3_per_atom": 24.89, "density_g_per_cm3": 4.83, "formation_energy_eV_per_atom": -1.832, "cohesive_energy_eV_per_atom": 4.78, "band_gap_eV": 1.77, "least_direct_gap_eV": 1.77, "magnetic_order": "none"}, "structure": {"cell": {"a": 11.678, "b": 12.505, "c": 4.09}, "sites": [["Ba", "2a", 0, 0, 0], ["La", "4g", 0.1195, 0.3551, 0], ["In", "4h", 0.2087, 0.6212, 0.5], ["S", "2d", 0, 0.5, 0.5], ["S", "4g", 0.1402, 0.7141, 0], ["S", "4h", 0.0861, 0.1944, 0.5], ["S", "4h", 0.2136, 0.9373, 0.5]], "relaxed_in": "r²SCAN", "starting_structure": "a calculated one from the Open Quantum Materials Database", "before_relaxation": {"space_group": "Pbam", "cell": {"a": 11.69, "b": 12.489, "c": 4.09}, "sites": [["Ba", "2a", 0, 0, 0], ["La", "4g", 0.1188, 0.3562, 0], ["In", "4h", 0.2098, 0.622, 0.5], ["S", "2d", 0, 0.5, 0.5], ["S", "4g", 0.1402, 0.7166, 0], ["S", "4h", 0.0841, 0.1959, 0.5], ["S", "4h", 0.2139, 0.9366, 0.5]]}}, "notes_on_the_results": {"notes": ["Relaxed BaLa₂In₂S₇: space group Pbam, 24 atoms in the primitive cell, 24.89 Å³ per atom, 4.83 g/cm³", "Neighbours: Ba has 10 S (4 at 3.32, 4 at 3.33 and 2 at 3.93 Å). La has 8 S at 2.89 to 3.31 Å. In has 5 S at 2.47 to 2.87 Å. S1 has 2 In at 2.87 Å and 4 La at 3.07 Å. S2 has 2 In at 2.48 Å (111° apart), 2 La at 3.16 and 3.31 Å and 1 Ba at 3.93 Å. S3 and S4 have 1 In at 2.47 to 2.57 Å, 2 La at 2.89 to 3.01 Å and 2 Ba at 3.32 to 3.33 Å.", "Formation energy: −1.832 eV per atom, from bcc Ba (space group Im-3m), double hcp La (space group P6_3/mmc), tetragonal In (space group I4/mmm) and orthorhombic S₈ (space group Fddd).", "Magnetism: no moments survive from a start with parallel spins.", "Band gap (r²SCAN): 1.77 eV, direct, at Γ."]}, "run_times": {"this_calculation": ["The learned potential PET-MAD, first guess at the structure, which DFT may not use (24 atoms): 12 s on 4 vCPUs (AMD EPYC).", "r²SCAN single point (24 atoms, 20 k-points, spin-polarised): 41 s on 4 vCPUs (Intel Xeon).", "r²SCAN single point (24 atoms, 84 k-points): 14 s on 16 vCPUs (Intel Xeon).", "r²SCAN relaxation (24 atoms, 20 k-points, 6 steps): 14 s on 16 vCPUs (Intel Xeon).", "r²SCAN single point with band energies (24 atoms, 20 k-points, bands at 54 k-points): 18 s on 16 vCPUs (Intel Xeon).", "r²SCAN single point with band energies (24 atoms, 20 k-points, bands at 4 k-points): 18 s on 4 vCPUs (Intel Xeon).", "Together these used 17 vCPU-minutes."]}}